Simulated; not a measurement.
{"formula": "CdInPSe", "space_group": "R3m", "property": "point defect", "of": {"defect": "P vacancy"}, "method": {"name": "DD-RSH-CAM supercell at one k-point, with the atoms held where r²SCAN+rVV10 left them after a search in PBEsol, and corrected for its size", "program": "VASP 6.6.1, with our DFT code for the band gap and the permittivities, and pydefect 0.10.1 for the correction", "known_error": "Seven anion vacancies' levels were 0.2 eV from measured ones on average."}, "notes": ["Charges from +3 to −3 were calculated, in a supercell of 48 atoms whose images lie 11.2 Å apart. There, at one mean-value k-point, away from Γ, VASP relaxed 19 defect structures with PBEsol, and then, with r²SCAN+rVV10, the best at each charge that the defect held. A relaxation stops, often at its first step in the second functional, once it is predicted to gain under 4 meV more in the first or 8 meV in the second, and that gain is counted. One that runs out of steps may have up to 50 meV left. The size correction (after Kumagai and Oba) uses a static permittivity of 11.3 to 11.4 by axis."], "caution": "Some of these results are doubtful; see the notes after them.", "structure": {"cell": {"a": 4.211, "c": 20.953}, "sites": [["Cd", "3a", 0, 0, 0], ["In", "3a", 0, 0, 0.4903], ["P", "3a", 0, 0, 0.1207], ["Se", "3a", 0, 0, 0.6165]], "relaxed_in": "r²SCAN+rVV10", "starting_structure": "a calculated one, made by putting other elements into a structure from the Materials Project or the Crystallography Open Database and relaxing it with the learned potential PET-OMat"}, "values": {"host_band_gap_eV": 1.56, "stable_charges": [3, 1, -1], "further_charges_may_be_stable": true, "transition_levels": [{"charges": "+3/+1", "above_valence_band_eV": 0.63, "below_conduction_band_eV": 0.93}, {"charges": "+1/-1", "above_valence_band_eV": 1.21, "below_conduction_band_eV": 0.35}]}, "ground_state": {"method": "r²SCAN+rVV10", "program": "our DFT code", "energy_above_hull_meV_per_atom": 18, "magnetic_order": "none"}, "notes_on_the_results": {"notes": ["VASP then ran DD-RSH-CAM on five of the defect's structures and on the perfect cell, with the atoms held. Those are the states that were stable in r²SCAN or might become so, and the hybrid hasn't tested any other charge. The valence-band top is the perfect cell's highest level, moved by r²SCAN's step from its k-point to the true top, and the gap of 1.6 eV is DD-RSH-CAM's by our DFT code. DD-RSH-CAM's share of exact exchange falls from 100% at short range to 12% at long range, which is the inverse of the crystal's electronic permittivity, and is half way between at 0.4 Å.", "As the Fermi level rises through the gap, the defect's charge goes from +3 to +1, then −1. (+3/+1) lies 0.63 eV above the valence-band top and 0.93 eV below the conduction-band bottom. It takes more than one electron at once (negative U), and there the charge +2 lies 0.28 eV higher. (+1/−1) lies 1.21 eV above the valence-band top and 0.35 eV below the conduction-band bottom. It takes more than one electron at once, but there the charge 0 lies 0.03 eV higher, so near that a negative U isn't shown.", "Counting from the valence-band top, the study from r²SCAN+rVV10's energies, in HSE06's gap of 1.4 eV, has (+3/+1) at 0.32 eV; (+1/−1) at 0.91 eV. That puts (+3/+1) 1.05 eV and (+1/−1) 0.45 eV below HSE06's conduction-band bottom.", "At a charge of +3, its nearest Cd (at first 2.53 Å away) moves about 0.8 Å outwards, and its 3 nearest In (at first 2.55 Å away) move about 0.65 Å outwards. At a charge of +1, its nearest Cd (at first 2.53 Å away) moves about 0.65 Å inwards, and its 3 nearest In (at first 2.55 Å away) move by up to 0.5 Å outwards and 0.4 Å inwards. At a charge of −1, its nearest Cd (at first 2.53 Å away) moves about 0.5 Å inwards, and its 3 nearest In (at first 2.55 Å away) move about 0.3 Å inwards.", "The study in r²SCAN has these doubts, which the hybrid hasn't tested. With the Fermi level at the valence-band top, Se on P's site and a distant vacancy of Se together cost 1.3 eV less, so there this vacancy may turn into such a pair.", "The remaining notes are on the crystal's structure and ground state.", "At its size, the gap in r²SCAN+rVV10 is typically 20 to 40% too narrow, by our tests, and can be under half the real one."]}, "run_times": {"this_property": ["Our DFT code, r²SCAN DFPT permittivity and Born charges with their ground state (4 atoms, 242 k-points, 1,323-point k-mesh for the density and further k-points of its own for the field's response): 1.7 min on 4 vCPUs (AMD EPYC).", "Our DFT code, RPA@r²SCAN dielectric matrix at one q-point with its ground state (4 atoms, 4 k-points, 963 empty bands, 150 eV screening cutoff): 8 s on 16 vCPUs (AMD EPYC).", "Our DFT code, DD-RSH-CAM single point (4 atoms, 196 k-points): 35 s on 16 vCPUs (AMD EPYC).", "Our DFT code, DD-RSH-CAM's screened stand-in single point with band energies (4 atoms, 196 k-points, bands at 1 k-point): 43 s on 16 vCPUs (AMD EPYC).", "Our DFT code, r²SCAN single point, 2 runs (4 atoms): 6 s (108 k-points) and 8 s (392 k-points) on 4 vCPUs (AMD EPYC).", "Our DFT code, r²SCAN single point with band energies, 5 runs (4 atoms): from 7 s (242 k-points, bands at 12 k-points) to 17 s (242 k-points, bands at 150 k-points) on 4 vCPUs (AMD EPYC), summing to 50 s.", "Our DFT code, HSE06 single point with band energies (4 atoms, 196 k-points, bands at 1 k-point): 36 s on 16 vCPUs (AMD EPYC).", "Our DFT code, r²SCAN DFPT Γ-point phonons, permittivity and Born charges with their ground state (4 atoms, 242 k-points, 1,323-point k-mesh for the density and further k-points of its own for the field's response): 41 s on 16 vCPUs (AMD EPYC).", "pydefect, finite-size charge corrections, 26 runs: 2 to 4 s each on 4 vCPUs, summing to 66 s.", "Its runs, timed or not, include those on the perfect crystal, and the semilocal search for the defect's structures."]}}